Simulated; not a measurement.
{"formula": "C8H2Cu2O6", "space_group": "R-3", "property": "surface energy and band edges", "of": {"face": "(0 2 -2 1)", "termination": "O, with 2 O (out of HCO2) at 0.19 Å, HC (out of HCO2) at 0.70 Å and Cu at 1.11 Å beneath it as cut"}, "method": {"name": "r²SCAN+rVV10 on a slab, with HSE06 for the band edges that are marked so", "program": "dft", "known_error": "Magnets with a gap are untested, and on ten faces of other crystals ionisation energies were on average 0.8 eV too low in r²SCAN and 0.4 eV off in HSE06, and up to 1.7 and 1.1 too low."}, "notes": ["The slab was started in the crystal's magnetic order, and no other was tried at the face.", "The band edges are the crystal's own, and leave out the face's states in the gap.", "The moments are sizes, for each element's outermost atoms, however deep those lie. Each is within a sphere whose radius is about 0.4 of its atom's shortest bond, so a change in that bond at the face changes the value by that alone.", "The cut isn't flat, but goes round some atoms.", "The cut breaks 3.6 Cu–O (1.92 to 2.44 Å) bonds per nm², for the two new faces together.", "The slab's atoms weren't shaken in DFT, so any distortion that orders the orbitals at the face may have been missed. In our tests with a U on six faces whose ions have a choice of orbitals, shaking lowered two surface energies, by 12 and 23%.", "The slab is bare and stoichiometric. A learned potential (PET-OMat) chose its cut and starting positions, from which r²SCAN+rVV10 relaxed it, with its middle held. A reconstruction may have been missed.", "The remaining notes are on the crystal's structure and ground state.", "r²SCAN binds monovalent Cu in oxides too weakly against divalent Cu and the metal, by about 0.1 eV for each Cu atom in our test against measurement. So it makes Cu₂O unstable against CuO and Cu, though the real one is stable.", "Without a U, the gap in r²SCAN+rVV10 of a compound with moments on an open d shell can be several times too narrow.", "r²SCAN+rVV10 can choose the wrong magnetic order, or give one to a crystal that really has none."], "caution": "Some of these results are doubtful; see the notes after them.", "values": {"surface_energy_J_per_m2": 0.31, "ionisation_energy_eV": 6.41, "electron_affinity_eV": 5.41, "ionisation_energy_hse06_eV": 6.93, "electron_affinity_hse06_eV": 4.44, "gap_at_face_eV": 0.3, "filled_surface_states_above_valence_top_eV": 0.11, "empty_surface_states_below_conduction_bottom_eV": 0.59, "tensile_surface_stress_averaged_over_directions_N_per_m": 0.3, "outer_atoms_move_out_from_slab_middle_A": {"O": 0.41}, "moment_within_spheres_of_topmost_atoms_μB": {"Cu": 0.58}, "their_moment_within_spheres_in_the_crystal_μB": {"Cu": 0.62}}, "structure": {"cell": {"a": 25.828, "c": 6.216}, "sites": [["Cu", "18f", 0.0155, 0.2952, 0.1542], ["H", "18f", 0.0374, 0.5308, 0.1309], ["C", "18f", 0.0058, 0.4602, 0.3621], ["C", "18f", 0.0088, 0.4192, 0.2029], ["C", "18f", 0.0151, 0.5577, 0.4249], ["C", "18f", 0.0212, 0.5174, 0.2932], ["O", "18f", 0.0226, 0.6372, 0.7735], ["O", "18f", 0.0269, 0.6102, 0.3403], ["O", "18f", 0.0406, 0.4414, 0.0371]], "relaxed_in": "r²SCAN+rVV10", "starting_structure": "a measured one from the Crystallography Open Database", "slab": {"atoms": 216, "thickness_A": 21.7, "surface_cell": {"a": 15.48, "b": 15.48, "gamma": 113.1}}}, "ground_state": {"method": "r²SCAN+rVV10", "program": "dft", "energy_above_hull_meV_per_atom": 236, "magnetic_order": "antiferromagnetic"}, "notes_on_the_results": {"notes": ["Relaxing moves O atoms by up to 1.0 Å, so the values are of a face that has rearranged, and may no longer end as it was cut."]}, "run_times": {"this_property": ["The learned potential PET-OMat, first guess at the structure, which DFT may not use (108 atoms): 26 s on 4 vCPUs (AMD EPYC).", "The learned potential PET-OMat, screening and relaxations of candidate slabs, 4 runs: from 9 s (at most 96 atoms) to 6.0 min (at most 200 atoms, 2 faces) on 16 vCPUs (Intel Xeon), summing to 11 min.", "r²SCAN+rVV10 single point, 15 runs (spin-polarised): from 57 s (108 atoms, 2×2×2 k-mesh) to 17 min (216 atoms, 6 k-points, cell with vacuum) on 16 vCPUs, summing to 84 min.", "r²SCAN+rVV10 single point (216 atoms, 20 k-points, spin-polarised, cell with vacuum): 33 min on 32 vCPUs (Intel Xeon).", "r²SCAN+rVV10 relaxation in a fixed cell, 3 runs (108 atoms, 4 k-points, spin-polarised, cell with vacuum): from 7.1 min (8 steps) to 10 min (10 steps) on 16 vCPUs (Intel Xeon), summing to 26 min.", "r²SCAN+rVV10 relaxation in a fixed cell, 3 runs (216 atoms, 4 k-points, spin-polarised, cell with vacuum): from 7.2 min (7 steps) to 13 min (8 steps) on 32 vCPUs (Intel Xeon), summing to 32 min.", "r²SCAN+rVV10 single point with band energies, 4 runs (spin-polarised): from 49 s (108 atoms, 4 k-points, bands at 1 k-point) to 43 min (216 atoms, 6 k-points, bands at 14 k-points, cell with vacuum) on 16 vCPUs, summing to 85 min.", "HSE06 single point (108 atoms, 2 k-points, spin-polarised): 75 s on 32 vCPUs (AMD EPYC).", "HSE06 single point, 3 runs (108 atoms, 4 k-points, spin-polarised, cell with vacuum): 21 to 58 min each on 16 vCPUs (Intel Xeon), summing to 2.0 h.", "Together these used 122 vCPU-hours.", "These runs were for 3 cuts of its faces together."]}}